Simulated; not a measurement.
{"property": "binding of a point defect to a dislocation", "host": "ZnS", "host_structure": "zinc-blende", "dislocation": "30° Shockley partial", "burgers_vector": "1/6⟨112⟩, 2.20 Å long", "line": "⟨110⟩", "glide_plane": "{111}", "core": "Zn core", "form": "glide set, unreconstructed", "defect": "Li in place of Zn", "series": ["Substitutes for Zn, and its vacancy, at the 30° Shockley partial (Zn core) in ZnS, by defect", "Li in place of Zn at the dislocations of ZnS, by dislocation"], "definition": "The defect's energy in the perfect crystal less that at its best place found at the core, each over the same cell without it, so that a positive value means attraction. The defect is defined by the atoms added and removed, and may take any shape. The main value has the Fermi level at the middle of each method's own gap, and on each side the charge that HSE06 makes stable there, among those found. The cores' own bands keep their filling.", "cell": "A periodic cell of 576 atoms, 15.2 Å long along the line, has two straight dislocations of opposite sign, joined by a ribbon of intrinsic stacking fault. Each lies 18 Å from the nearest other, and the cell was strained to cancel its mean stress, except along the line. The two cores are chemically unlike, and can carry opposite charges, which shifts each one's electrostatic potential. One dislocation takes the defect.", "method": "Plane-wave PAW DFT in our DFT code, at 0 K, with no vibrations or spin–orbit coupling. Every run has a cutoff of 330 eV (the middle of its fade, and below the program's default for many elements) and Gaussian smearing of 0.01 eV. r²SCAN relaxed the structures, at its own lattice. The values in HSE06 and a dielectric-dependent r²SCAN hybrid (18.4% exact exchange, which is 1/ε∞ in r²SCAN) are single points on those. Each supercell's energy follows our DFT code's search for lower electronic states, magnetic ones included. The reference is a perfect supercell of 576 atoms with the same length along the line. Forces are under 0.02 eV/Å, at the k-point (¼, ¼, ¼). Charged cells have Kumagai and Oba's correction, with r²SCAN's static permittivity (a mean of 8.5), and the two cells are aligned by the potential at the atoms farthest from the cores. A charge counts only where our own test finds its carriers bound to the defect, and not spread through the cell or along a core. A carrier that only a hybrid's own relaxation would trap is missed.", "search": "At the core the learned potential PET-MAD made 56 relaxations, from unlike sites and from random leaps. At each charge of the main search another learned potential relaxed 34 starts. DFT relaxed 11 structures: the lowest of those and some sites picked for their strain or bonding, and at other charges its own lowest. The perfect crystal was searched likewise, with 5 in DFT.", "known_errors": "This kind of calculation missed its small check against measurements. In Si, r²SCAN binds neutral O 44% and neutral B 90% more strongly than measured, and neutral Au 53% more weakly, though measurements average over sites. A weaker check of sites, mostly against images of nitride alloys, passed with 9 of 10: in eight cases in GaN, AlN and diamond (four from one experiment) r²SCAN puts the solute on the observed side of the core, as its size alone would, and in GaN it picks the dislocation that gathers more Al, but not the one that gathers more Mg. Binding energies in other hosts, and the charge levels, are unchecked. In 15 repeats, a cell with 1.8 times the atoms changed r²SCAN's binding by 0.025 eV (3%) on average, and by up to 0.08 eV (20%) for a charged dopant in GaAs. In 5, a longer line changed it by 0.016 eV (1%) on average. In 29 random cases, two searches from different seeds, one twice as wide and neither with exchanges of atoms, gave main values within 0.05 eV in 25. For a vacancy and an interstitial in SiC they differed by 0.6 and 0.7 eV (19 and 66%). In 6 cases the energy at some charge differed by over 0.1 eV, so the other charges and the levels are less sure. On 67 bindings in 14 semiconductors, r²SCAN in VASP differed by 0.024 eV (2%) on average, and at most by 0.18 eV (43%), for Cu in InP. That leaves out five in which VASP ended in another spin state, and those in which it gave no value. In 58 tests of r²SCAN, PBEsol and RPBE on small cells, these settings gave forces within 0.5% of those at 600 eV with the default cores.", "doubts": ["A charged defect's binding here includes the electrostatic potential of a charged line, which depends on the distance to the other core, and in a real crystal on its screening."], "charge": {"at_the_core": -1, "in_the_perfect_crystal": -1}, "binding_energy_eV": {"r²SCAN": 0.87, "HSE06": 0.93, "dielectric-dependent r²SCAN hybrid": 0.94}, "agreement": "All find attraction. They span 0.07 eV, or 8% of their mean size.", "by_charge": {"+1": {"r²SCAN at the core": "changes the other dislocation's bonds, probably by passing carriers to it", "r²SCAN in the perfect crystal": "leaves holes in a band"}, "0": {"r²SCAN at the core": "leaves holes in a band", "r²SCAN in the perfect crystal": "leaves holes in a band"}, "−1": {"r²SCAN at the core": "3 S at 2.27 Å, 0.0 μB", "r²SCAN in the perfect crystal": "4 S at 2.36–2.37 Å, 0.0 μB", "binding_eV": {"r²SCAN": 0.87, "HSE06": 0.93}}}, "charge_levels": {"about": "Transitions between the charges that count, in eV above the perfect crystal's valence edge, so with no shallow, hydrogen-like ones. HSE06 has only the charges that r²SCAN makes stable in or near its gap, at the core or in the crystal. The core's are given only within the window in which the clean core stays neutral, as judged by the clean array's bands and by opening or forming a bond to trap two carriers, with like trials of one.", "r²SCAN": {"crystal's_gap": 2.71, "in_the_perfect_crystal": "none found", "window": [0.99, 1.88], "at_the_core": "none found", "binding_eV_with_the_Fermi_level_at_the_window's_ends": [0.87, 0.87]}, "HSE06": {"crystal's_gap": 3.38, "in_the_perfect_crystal": "none found", "window": [1.05, 2.42], "at_the_core": "none found", "binding_eV_with_the_Fermi_level_at_the_window's_ends": [0.93, 0.93]}}, "by_place": {"about": "r²SCAN's binding at each unlike place that it relaxed, with the charge −1 there and in the perfect crystal.", "columns": ["x from the core's middle (Å)", "y", "the clean site's volume (% over the crystal's)", "nearest atoms", "binding (eV)"], "rows": [[0.1, 0.1, 14.1, "3 S at 2.27 Å", 0.87], [3.1, -0.1, -0.9, "4 S at 2.34–2.48 Å", 0.66], [1.8, -3.3, 4.0, "4 S at 2.37–2.44 Å", 0.57], [-1.6, -3.2, 3.3, "4 S at 2.36–2.44 Å", 0.57], [2.3, 3.1, -2.2, "4 S at 2.32–2.37 Å", 0.39], [-9.3, -9.4, 0.0, "4 S at 2.36–2.37 Å", 0.01, "between the dislocations"]]}, "structures_in_r²SCAN": {"about": "Of the main states. Atoms are given in Å from the guest, with z along the line, and at the core y normal to {111}. The crystal's nearest neighbours are 2.33 Å apart. A Löwdin charge depends on its basis, and suits only a comparison of the two places.", "clean_core": {"period_ang": 3.81, "in_7.62_ang_of_line": {"rings_of_3_4_5_or_7_atoms": {}, "atoms_without_their_four_usual_neighbours": {"Zn bonded to 3 S": 2}}, "shortest_and_longest_bonds_ang": {"Zn–S": [2.24, 2.41]}, "least_and_greatest_bond_angle_deg": [95, 126]}, "at_the_core": {"ang_from_the_core's_middle": 0.1, "side": "level with its middle", "clean_site's_Voronoi_volume_percent_over_the_crystal's": 14.1, "clean_site's_neighbours": {"S": 3}, "electron's_potential_energy_at_the_clean_site_over_the_far_atoms'_eV": -1.12, "nearest_atoms": "3 S at 2.27 Å", "ang_off_its_site": 0.04, "host_atoms_that_moved_over_0.3_bonds": 0, "Lowdin_charge_e": 0.62, "moment_added_to_the_cell_muB": 0.0, "charge_correction_eV": 0.09, "atoms": ["Li 0.00 0.00 0.00", "S -1.96 -0.98 0.59", "S 1.96 -1.01 -0.53", "S -0.01 2.27 0.06", "Zn -3.07 -0.17 -1.31", "Zn 3.06 -0.19 1.37", "Zn 2.15 3.00 -0.17", "Zn -1.12 3.04 -1.78", "Zn 0.01 0.03 -3.74", "Zn -1.12 3.04 1.92", "Zn -0.02 0.03 3.79", "Zn -1.72 -3.28 0.79", "Zn 1.76 -3.31 -0.75", "Zn 3.11 -0.19 -2.34", "S -1.93 -0.97 -3.25", "Zn -3.12 -0.17 2.39", "S 1.92 -0.99 3.31", "S -0.50 -4.03 -1.06"]}, "in_the_perfect_crystal": {"nearest_atoms": "4 S at 2.36–2.37 Å", "ang_off_its_site": 0.01, "host_atoms_that_moved_over_0.3_bonds": 0, "Lowdin_charge_e": 0.61, "moment_added_to_the_cell_muB": 0.0, "charge_correction_eV": 0.09, "atoms": ["Li 0.00 0.00 0.00", "S 1.12 -0.79 1.93", "S 1.12 -0.79 -1.93", "S 0.00 2.37 0.00", "S -2.23 -0.79 0.00", "Zn 0.03 -0.02 3.78", "Zn -3.29 -0.02 -1.87", "Zn 0.03 -0.02 -3.78", "Zn -1.08 3.11 -1.87", "Zn -3.29 -0.02 1.88", "Zn -1.08 3.11 1.88", "Zn 2.17 3.11 0.00", "Zn -2.20 -3.08 0.00", "Zn 3.27 -0.02 -1.91", "Zn 3.27 -0.02 1.91", "Zn 1.11 -3.08 -1.91", "Zn 1.11 -3.08 1.91"]}}, "run_times": ["r²SCAN relaxation of the host alone in the dipole's cell, with a search for lower electronic states, in our DFT code (576 atoms): 43 s on one H100.", "a search of a defect's sites and shapes, with the learned potential PET-MAD, 2 runs (576 atoms): 187 to 227 s each on 16 vCPUs (AMD EPYC).", "r²SCAN relaxation of the defect in the dipole's cell, with a search for lower electronic states, in our DFT code, 11 runs (576 atoms): 38 to 377 s each on one H100.", "relaxations with a learned potential, and not DFT, 6 runs (576 atoms): 2 to 5 s each on one shared H100.", "HSE06 single point of the defect in the dipole's cell, with a search for lower electronic states, in our DFT code, 2 runs (576 atoms): 90 to 93 s each on one H100.", "HSE06 single point of the host alone in the dipole's cell, with a search for lower electronic states, in our DFT code (576 atoms): 93 s on one H100.", "r²SCAN relaxation of carriers that the clean core traps, in the dipole's cell, with a search for lower electronic states, in our DFT code, 6 runs (576 atoms): 62 to 359 s each on one H100.", "HSE06 single point of carriers that the clean core traps, in the dipole's cell, with a search for lower electronic states, in our DFT code, 3 runs (576 atoms): 88 to 90 s each on one H100.", "r²SCAN relaxation of the host after the guest has left, in the dipole's cell, with a search for lower electronic states, in our DFT code (576 atoms): 63 s on one H100.", "dielectric-dependent r²SCAN hybrid single point of the defect in the dipole's cell, with a search for lower electronic states, in our DFT code (576 atoms): 126 s on one H100.", "dielectric-dependent r²SCAN hybrid single point of the host alone in the dipole's cell, with a search for lower electronic states, in our DFT code (576 atoms): 127 s on one H100.", "r²SCAN relaxation of the host alone in the perfect supercell, with a search for lower electronic states, in our DFT code (576 atoms): 36 s on one H100.", "r²SCAN relaxation of the defect in the perfect supercell, with a search for lower electronic states, in our DFT code, 5 runs (576 atoms): 38 to 80 s each on one H100.", "HSE06 single point of the defect in the perfect supercell, with a search for lower electronic states, in our DFT code (576 atoms): 89 s on one H100.", "HSE06 single point of the host alone in the perfect supercell, with a search for lower electronic states, in our DFT code (576 atoms): 92 s on one H100.", "dielectric-dependent r²SCAN hybrid single point of the defect in the perfect supercell, with a search for lower electronic states, in our DFT code (576 atoms): 134 s on one H100.", "dielectric-dependent r²SCAN hybrid single point of the host alone in the perfect supercell, with a search for lower electronic states, in our DFT code (576 atoms): 130 s on one H100."]}